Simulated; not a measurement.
{"formula": "CsGeI3", "space_group": "Pm-3m", "property": "relaxed structure and ground state", "method": {"name": "SCAN", "program": "VASP 6.6.1", "in_general": "The crystal is relaxed with density functional theory in VASP, a plane-wave PAW code, using SCAN, a meta-GGA functional, with spin. DFT starts from a learned potential's guess (PET-MAD or PET-OMat) where that lies near the starting structure, and from the starting structure too where the guess goes far. A few collinear magnetic orders are tried wherever a moment survives, and the relaxation keeps the starting symmetry unless such an order lowers it. All this is at 0 K, for perfectly ordered crystals, without zero-point energy, spin–orbit coupling, a Hubbard U or long-range dispersion forces. VASP gives the energies, forces and stresses, and our own optimiser moves the atoms and the cell, with the stress corrected for the finite cutoff.", "caveats": ["Spin–orbit coupling, which is left out, may narrow or close this gap. In our tests on 207 iodides, pooled over methods from PBE and r²SCAN to hybrids and G₀W₀, it took 0.2 eV off the gap in the median, and up to 0.5."]}, "values": {"volume_Å3_per_atom": 41.52, "density_g_per_cm3": 4.69, "formation_energy_eV_per_atom": -0.904, "band_gap_eV": 0.5, "least_direct_gap_eV": 0.5, "magnetic_order": "none"}, "structure": {"cell": {"a": 5.921}, "sites": [["Cs", "1a", 0, 0, 0], ["Ge", "1b", 0.5, 0.5, 0.5], ["I", "3c", 0, 0.5, 0.5]], "relaxed_in": "SCAN", "starting_structure": "a measured one from the Crystallography Open Database", "before_relaxation": {"space_group": "R3m", "cell": {"a": 8.358, "c": 10.61}, "sites": [["Cs", "3a", 0, 0, 0], ["Ge", "3a", 0, 0, 0.4706], ["I", "9b", 0.1639, 0.8361, 0.3391]]}}, "measured": ["The calculation began from the structure of COD 4123710 (Stoumpos et al., Journal of the American Chemical Society, 2015, doi:10.1021/jacs.5b01025)."], "notes_on_the_results": {"notes": ["Relaxed CsGeI₃: space group Pm-3m, 5 atoms in the primitive cell, 41.52 Å³ per atom, 4.69 g/cm³", "The crystal began in space group R3m with 5 atoms in the primitive cell, and ended within 0.03 Å of this higher symmetry.", "Neighbours: Cs has 12 I at 4.19 Å [CsI₁₂ cuboctahedron]. Ge has 6 I at 2.96 Å [GeI₆ octahedron]. I has 2 Ge at 2.96 Å (180° apart) and 4 Cs at 4.19 Å.", "Formation energy: −0.904 eV per atom, from bcc Cs (space group Im-3m), Ge (space group Fd-3m) and solid I₂ (space group Cmce).", "Magnetism: no moments survive from a start with parallel spins.", "Band gap (SCAN): 0.50 eV, direct, at R. Spin–orbit coupling, which is left out, may narrow or close this gap. In our tests on 207 iodides, pooled over methods from PBE and r²SCAN to hybrids and G₀W₀, it took 0.2 eV off the gap in the median, and up to 0.5."]}, "run_times": {"this_calculation": ["VASP, SCAN single point (5 atoms, 3×3×3 k-mesh, spin-polarised, light settings): 2.5 min on 4 vCPUs (AMD EPYC).", "The learned potential PET-OMat, finite-difference Hessian to precondition DFT's relaxation, 3 runs (5 atoms): 9 to 14 s each on 4 vCPUs, summing to 34 s.", "VASP, SCAN relaxation, 3 runs (5 atoms): from 2.7 min (3×3×3 k-mesh, 3 steps) to 9.4 min (3×3×3 k-mesh, 8 steps) on 16 vCPUs, summing to 18 min.", "VASP, SCAN single point with band energies (5 atoms, 54 k-points, bands at 39 k-points): 5.1 min on 4 vCPUs (AMD EPYC).", "Together these used 5.3 vCPU-hours."]}}